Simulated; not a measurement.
{"conductor": "Pd2Al3 (D513)", "space_group": "P-3m1 (164)", "shape": "a free-standing (0001) film with both faces ending in Al that, as cut, lies 1.02 Å above the next layer, of Pd", "atoms_in_the_bare_cut's_repeat": "Al6Pd4", "nominal_thickness_nm_at_r²SCAN's_lattice": 1.03, "series": ["The (0001) films of Pd2Al3 (D513) with both faces ending in Al that, as cut, lies 1.02 Å above the next layer, of Pd", "Conductors' bare films of about 1.15 nm in thickness"], "about": "The ballistic conductance counts the channels that are open along the current, with the atoms at rest. It's the most that this perfect periodic structure could pass, with ideal contacts, and isn't a resistivity: a real line conducts far less once it's longer than a mean free path, and roughness can scatter its surface's states most.", "method": "Plane-wave PAW DFT in VASP, in r²SCAN, PBEsol, RPBE and PBEsol+SOC, at 450 eV, with the datasets Al and Pd, about 15 Å of vacuum and no dipole correction. The structure is r²SCAN's, and in PBEsol and RPBE it's scaled evenly to that method's own bulk volume, without being relaxed again. PBEsol+SOC adds spin–orbit coupling to PBEsol's converged potential, without further self-consistency. The self-consistent run, which gives the work function, has a Gaussian smearing of 0.06 eV, and k-points that span 60 Å or more. In its fixed potential we took the bands and their slopes at 520 k-points in r²SCAN, on a mesh that is 4 times as fine near the Fermi level. Our own script then continued each level linearly across its cell of that mesh, found the chemical potential at 300 K, and averaged the number of open channels over the electrons' energies. The bulk's values are calculated likewise, along the same direction. The nominal thickness is that of a layer that holds the conductor's atoms at the bulk's mean volume for an atom. The excess energy is at 0 K, over as much of the bulk crystal as its atoms make. 1 fΩ m² is 10⁻¹⁵ Ω m², and one quantum is 77.5 µS.", "structure_found_by": "It's a flat cut through the crystal. It keeps r²SCAN's bulk lattice along its plane, in the shortest repeat. PBEsol relaxed all its atoms, both as cut and from a shaken start with no symmetry. The shaken one ended no lower, to within 5 meV, so r²SCAN then relaxed the other. Longer repeats and other packings weren't searched, so it needn't be the lowest form, and a real film might reconstruct or break up. r²SCAN's relaxation has 0.1 eV of smearing, and k-points that span 40 Å or more. With those it also tried a start with parallel moments and one with mixed signs. No moment of 0.1 μB stayed that lowers the cell by 3 meV, so the final runs start with no spin.", "tests": "Our sums gave free electrons' exact conductance within 1% in one, two and three dimensions, but they can miscount at a node or a small gap, usually upwards, unless the mesh there is very fine. Several metals' bulk conductances are within about 1% of those that a second code, our DFT code, gave by another method, and CoSi's and CuAl2's within 3%. A finer mesh moved most tested bulks' by at most about 1%. In seven films, of Cu, Ru, Mo, NiAl, MoP, CoSi and NbAs, a cutoff of 600 eV, 5 Å more vacuum, denser k-points or a finer mesh for the bands moved r²SCAN's conductance by at most 1.1%, its excess energy by 0.4% and its work function by 0.03 eV (0.7%). ", "lab_check": "The conductance hasn't been checked against measurements. The work functions missed our check, on 24 clean faces of ten elements, in films of 1.5 nm or more, against Derry, Kern and Worth's recommended values (as arXiv:1902.07811 quotes them). On average r²SCAN's were 0.28 eV (5.9%) off, PBEsol's 0.20 eV (4.2%) and RPBE's 0.41 eV (8.7%), mostly too low, where our mark was 5%. Their changes between faces were 38 to 43% off, against a mark of 35%, though about 89% had the right sign.", "results": {"r²SCAN": {"ballistic_conductance_along": {"[11-20]": {"in_quanta_of_2e2_over_h_per_nm_of_width": 6.75, "per_area_of_the_cross_section_per_fOhm_m2": 0.507, "the_bulk's_per_fOhm_m2": 0.538, "over_the_bulk's": 0.942, "quanta_with_the_chemical_potential_shifted_by_eV": {"-0.2": 7.45, "-0.1": 6.74, "+0.1": 6.81, "+0.2": 6.84}, "conductivity_over_the_bulk's_if_all_states_had_one_lifetime": 0.992}, "[1-100]": {"in_quanta_of_2e2_over_h_per_nm_of_width": 6.84, "per_area_of_the_cross_section_per_fOhm_m2": 0.513, "the_bulk's_per_fOhm_m2": 0.548, "over_the_bulk's": 0.937, "quanta_with_the_chemical_potential_shifted_by_eV": {"-0.2": 7.55, "-0.1": 6.84, "+0.1": 6.88, "+0.2": 6.88}, "conductivity_over_the_bulk's_if_all_states_had_one_lifetime": 0.992}}, "density_of_states_at_the_chemical_potential_per_eV_and_atom_of_the_conductor": 0.182, "the_bulk's_density_of_states": 0.22, "work_function_eV": 4.21, "excess_energy_eV_per_atom": 0.304, "excess_energy_per_nominal_surface_J_m2": 1.58}, "PBEsol": {"lengths_scaled_by": 0.9976, "ballistic_conductance_along": {"[11-20]": {"in_quanta_of_2e2_over_h_per_nm_of_width": 6.98, "per_area_of_the_cross_section_per_fOhm_m2": 0.525, "the_bulk's_per_fOhm_m2": 0.558, "over_the_bulk's": 0.941, "quanta_with_the_chemical_potential_shifted_by_eV": {"-0.2": 7.87, "-0.1": 6.93, "+0.1": 6.99, "+0.2": 7.01}, "conductivity_over_the_bulk's_if_all_states_had_one_lifetime": 0.985}, "[1-100]": {"in_quanta_of_2e2_over_h_per_nm_of_width": 7.09, "per_area_of_the_cross_section_per_fOhm_m2": 0.533, "the_bulk's_per_fOhm_m2": 0.57, "over_the_bulk's": 0.936, "quanta_with_the_chemical_potential_shifted_by_eV": {"-0.2": 8.02, "-0.1": 7.06, "+0.1": 7.07, "+0.2": 7.08}, "conductivity_over_the_bulk's_if_all_states_had_one_lifetime": 0.985}}, "density_of_states_at_the_chemical_potential_per_eV_and_atom_of_the_conductor": 0.197, "the_bulk's_density_of_states": 0.239, "work_function_eV": 4.17, "excess_energy_eV_per_atom": 0.305, "excess_energy_per_nominal_surface_J_m2": 1.59}, "RPBE": {"lengths_scaled_by": 1.014, "ballistic_conductance_along": {"[11-20]": {"in_quanta_of_2e2_over_h_per_nm_of_width": 6.94, "per_area_of_the_cross_section_per_fOhm_m2": 0.514, "the_bulk's_per_fOhm_m2": 0.546, "over_the_bulk's": 0.942, "quanta_with_the_chemical_potential_shifted_by_eV": {"-0.2": 8.15, "-0.1": 6.98, "+0.1": 6.93, "+0.2": 6.96}, "conductivity_over_the_bulk's_if_all_states_had_one_lifetime": 0.99}, "[1-100]": {"in_quanta_of_2e2_over_h_per_nm_of_width": 7.07, "per_area_of_the_cross_section_per_fOhm_m2": 0.524, "the_bulk's_per_fOhm_m2": 0.56, "over_the_bulk's": 0.936, "quanta_with_the_chemical_potential_shifted_by_eV": {"-0.2": 8.33, "-0.1": 7.14, "+0.1": 7.04, "+0.2": 7.05}, "conductivity_over_the_bulk's_if_all_states_had_one_lifetime": 0.99}}, "density_of_states_at_the_chemical_potential_per_eV_and_atom_of_the_conductor": 0.204, "the_bulk's_density_of_states": 0.251, "work_function_eV": 4.05, "excess_energy_eV_per_atom": 0.258, "excess_energy_per_nominal_surface_J_m2": 1.31}, "PBEsol+SOC": {"lengths_scaled_by": 0.9976, "ballistic_conductance_along": {"[11-20]": {"in_quanta_of_2e2_over_h_per_nm_of_width": 6.96, "per_area_of_the_cross_section_per_fOhm_m2": 0.524, "the_bulk's_per_fOhm_m2": 0.555, "over_the_bulk's": 0.943, "quanta_with_the_chemical_potential_shifted_by_eV": {"-0.2": 7.85, "-0.1": 6.91, "+0.1": 6.98, "+0.2": 6.99}, "conductivity_over_the_bulk's_if_all_states_had_one_lifetime": 0.985}, "[1-100]": {"in_quanta_of_2e2_over_h_per_nm_of_width": 7.03, "per_area_of_the_cross_section_per_fOhm_m2": 0.529, "the_bulk's_per_fOhm_m2": 0.567, "over_the_bulk's": 0.934, "quanta_with_the_chemical_potential_shifted_by_eV": {"-0.2": 7.98, "-0.1": 7.01, "+0.1": 7.01, "+0.2": 7.02}, "conductivity_over_the_bulk's_if_all_states_had_one_lifetime": 0.985}}, "density_of_states_at_the_chemical_potential_per_eV_and_atom_of_the_conductor": 0.198, "the_bulk's_density_of_states": 0.239}}, "agreement_on_the_conductance_per_area": {"[11-20]": {"range_across_methods_as_percent_of_their_mean": 4, "it_is": "below the bulk's in every method"}, "[1-100]": {"range_across_methods_as_percent_of_their_mean": 4, "it_is": "below the bulk's in every method"}}, "inside_the_film": {"about": "In r²SCAN. The shares of the conductance along [11-20] weigh each state by its projections on the atoms' spheres, which favour d orbitals.", "layers": 10, "spacings_of_the_top_layers_in_the_bulk_and_here_A": [[1.016, 0.854], [0.811, 0.719], [0.811, 0.986]], "percent_of_the_conductance_by_layer_from_the_top": [["Al", 4.0], ["Pd", 18.6], ["Al", 4.1], ["Pd", 19.9], ["Al", 3.5], ["Al", 3.5], ["Pd", 19.9], ["Al", 4.1], ["Pd", 18.6], ["Al", 4.0]]}, "structure_in_r²SCAN": {"repeat_A": [[4.2184, 0.0, 0.0], [2.1092, 3.6533, 0.0]], "currents'_directions": {"[11-20]": [1.0, 0.0, 0.0], "[1-100]": [0.0, -1.0, 0.0]}, "atoms_A": [["Al", 6.328, 1.218, 7.632], ["Pd", 2.109, -1.218, 8.486], ["Al", 4.218, 0.0, 9.205], ["Pd", 6.328, 1.218, 10.191], ["Al", 2.109, -1.218, 11.106], ["Al", 6.328, 1.218, 12.694], ["Pd", 2.109, -1.218, 13.609], ["Al", 4.218, 0.0, 14.595], ["Pd", 6.328, 1.218, 15.314], ["Al", 2.109, -1.218, 16.168]]}, "run_times": ["r²SCAN relaxation of a bulk crystal, in VASP, 2 runs (5 atoms): 88 to 93 s each on 16 vCPUs (AMD EPYC, Intel Xeon).", "r²SCAN bands of a bulk crystal, in VASP (5 atoms): 320 s on 32 vCPUs (AMD EPYC).", "PBEsol relaxation of a bulk crystal, in VASP, 2 runs (5 atoms): 19 to 89 s each on 16 vCPUs (AMD EPYC).", "PBEsol bands of a bulk crystal, in VASP (5 atoms): 315 s on 32 vCPUs (Intel Xeon).", "RPBE relaxation of a bulk crystal, in VASP, 2 runs (5 atoms): 21 to 83 s each on 16 vCPUs (AMD EPYC).", "RPBE bands of a bulk crystal, in VASP (5 atoms): 164 s on 32 vCPUs (AMD EPYC).", "PBEsol bands with spin–orbit coupling of a bulk crystal, in VASP (5 atoms): 662 s on 32 vCPUs (AMD EPYC).", "PBEsol relaxation of a film, in VASP, 2 runs (10 atoms): 89 to 296 s each on 16 vCPUs (AMD EPYC).", "r²SCAN relaxation of a film, in VASP (10 atoms): 418 s on 16 vCPUs (AMD EPYC).", "r²SCAN single point of a film, in VASP, 2 runs (10 atoms): 186 s each on 16 vCPUs (Intel Xeon).", "r²SCAN bands of a film, in VASP (10 atoms): 1,506 s on 16 vCPUs (AMD EPYC).", "r²SCAN single point of a bulk crystal, in VASP (5 atoms): 152 s on 16 vCPUs (Intel Xeon).", "PBEsol bands of a film, in VASP (10 atoms): 1,523 s on 16 vCPUs (AMD EPYC).", "PBEsol single point of a bulk crystal, in VASP (5 atoms): 56 s on 16 vCPUs (AMD EPYC).", "RPBE bands of a film, in VASP (10 atoms): 1,149 s on 16 vCPUs (Intel Xeon).", "RPBE single point of a bulk crystal, in VASP (5 atoms): 85 s on 16 vCPUs (Intel Xeon).", "PBEsol bands with spin–orbit coupling of a film, in VASP (10 atoms): 5,498 s on 16 vCPUs (AMD EPYC)."]}